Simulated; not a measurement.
{"formula": "ScBe5", "space_group": "P6/mmm", "property": "Bader charges", "method": {"name": "r²SCAN, with Bader's analysis of the density", "program": "our DFT code", "known_error": "In our tests on over 100 crystals, our DFT code's and VASP's mean charges of an element differed by 0.01 e in the median, and by about 0.3 e at most, in perchlorates, where our DFT code's match a calculation with all the electrons."}, "notes": ["Sites are numbered by element in the order of the structure's list, and are given only where an element's atoms differ by 0.05 e or more.", "A Bader charge is not an oxidation state: in a salt it's usually smaller, and in an alloy it also counts how the atoms share the space.", "Our own script averages the atoms' charges, and gives any maximum of the density on a bond between two like atoms of a non-metal or metalloid to those atoms.", "Electrons between the atoms, as in an electride, count as an atom's unless the density has a maximum there."], "values": {"mean_charges_e": {"Sc": 1.51, "Be": -0.3}, "charges_of_unlike_sites_e": {"Be1": -1.98, "Be2": 0.81}, "mean_basin_volumes_Å3": {"Sc": 10.8, "Be": 10.3}}, "structure": {"cell": {"a": 4.533, "c": 3.508}, "sites": [["Sc", "1a", 0, 0, 0], ["Be", "2c", "1/3", "2/3", 0], ["Be", "3g", 0.5, 0, 0.5]], "relaxed_in": "r²SCAN", "starting_structure": "a calculated one from the Materials Project"}, "ground_state": {"method": "r²SCAN", "program": "our DFT code", "energy_above_hull_meV_per_atom": 0, "magnetic_order": "none"}, "run_times": {"this_property": ["Our DFT code, r²SCAN single point with Bader charges (6 atoms, 1,694 k-points): 24 s on 4 vCPUs (AMD EPYC)."]}}